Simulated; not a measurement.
{"material": "amorphous La₀.₇Al₀.₃O₁.₅ on GaN", "family": "amorphous insulators on GaN and silicon carbide", "design": {"channel": "GaN", "host": "La", "guest": "Al", "share": 0.3, "nitrogen": 0}, "what": "one cell of amorphous La₀.₇Al₀.₃O₁.₅", "formula": "Al12La28O60", "method": "Quenched from the melt with the learned potential PET-MAD, which also gave the vibrations, and relaxed with its cell in r²SCAN (our DFT code). The gap with vibrations is from one snapshot, so its difference from the gap at rest is noisy. A gap is at Γ. It passes over one filled level for every 20 anions, and up to as many empty ones that are spread over fewer than ten atoms. The optical permittivity is from r²SCAN in VASP.", "check_against_measurements": {"summary": "Barriers for holes were compared with 18 photoemission values from three groups, mostly of simple oxides on GaN. A change of insulator within one group's values was 0.63 eV off, against 1.03 eV for predicting no change, but among the metal oxides alone it was hardly better than predicting no change. Barriers for electrons failed the same check (1.6 eV off, no better than no change), and oxynitrides, the interface's own dipole and the other properties are unchecked.", "properties": {"barrier for holes": {"bar": "missed, with an error in a change of 0.63 eV, where 0.5 was allowed and predicting no change gives 1.03", "least_change_taken_as_resolved": "0.65 eV"}}, "failed": {"barrier for electrons": "an error in a change of 1.63 eV, against a bar of 0.50 and 1.60 for predicting no change"}}, "known_limit": "Against 12 measured cases on GaN and SiC, ten of this method's conduction edges were within about 0.8 eV, as often high as low. MgO's was about 3 eV too low, and that of an oxide of Al and Ti 1.5 eV too high. So a change in the barrier for electrons between insulators was no better than predicting none.", "caveats": ["By our own rule, a cell is partly crystallised if its cations' strongest Bragg peak is over half a perfect crystal's. Glassy ones have 0.15 to 0.4 of it, and some lie between.", "The hybrid's gaps of these glasses can miss those of real films by about 2 eV either way. Silica's is 9.9 eV against a measured 8.9 (Afanas'ev and Stesmans, 2000), and MgO's barriers on GaN are 2.3 eV for holes and 0.1 for electrons, against a measured 1.2 and 2.8 (Supardan and colleagues, 2019)."], "quench_ps": 14.1, "partly_crystallised": false, "density_g_cm3": 5.522, "optical_permittivity_zz": 3.874, "gap_ev": {"r2scan": 3.986, "hse06": 5.039, "dielectric_dependent_pbe0": 5.852, "dielectric_dependent_pbe0_with_vibrations": 5.08}, "cations": {"Al": {"anions_around": 4.167, "median_bond_angstrom": 1.78}, "La": {"anions_around": 6.893, "median_bond_angstrom": 2.484}}, "largest_force_left_ev_angstrom": 0.252, "structure_from_learned_potential": {"lattice_angstrom": [[11.661, 0.0, 0.0], [0.0, 11.661, 0.0], [0.0, 0.0, 11.661]], "sites_fractional": [["Al", 0.0511, 0.6464, 0.8557], ["Al", 0.3815, 0.463, 0.3301], ["Al", 0.1886, 0.3273, 0.4268], ["La", 0.5775, 0.1958, 0.3736], ["La", 0.6087, 0.9352, 0.8421], ["O", 0.735, 0.2564, 0.4934], ["O", 0.2196, 0.9591, 0.5221], ["La", 0.5714, 0.8864, 0.3392], ["O", 0.9842, 0.3725, 0.2341], ["O", 0.1697, 0.8732, 0.2822], ["O", 0.5516, 0.7402, 0.7768], ["O", 0.0334, 0.6505, 0.0025], ["O", 0.5896, 0.6778, 0.0962], ["Al", 0.4312, 0.4199, 0.8617], ["O", 0.204, 0.1354, 0.2108], ["O", 0.0971, 0.4501, 0.4369], ["O", 0.6225, 0.9693, 0.6478], ["O", 0.551, 0.2049, 0.1673], ["La", 0.7964, 0.07, 0.5988], ["O", 0.9695, 0.9912, 0.5356], ["La", 0.357, 0.7327, 0.8089], ["O", 0.086, 0.6882, 0.4465], ["Al", 0.1737, 0.3294, 0.9065], ["O", 0.1173, 0.0029, 0.7609], ["La", 0.121, 0.1671, 0.6452], ["O", 0.2445, 0.7105, 0.6345], ["La", 0.2806, 0.047, 0.8868], ["La", 0.9042, 0.3445, 0.4087], ["O", 0.4071, 0.4098, 0.7133], ["O", 0.8663, 0.712, 0.5876], ["O", 0.4543, 0.0419, 0.3703], ["O", 0.3413, 0.7498, 0.0293], ["O", 0.9308, 0.1795, 0.7214], ["La", 0.648, 0.7609, 0.6042], ["O", 0.6918, 0.0182, 0.19], ["La", 0.651, 0.4204, 0.5601], ["La", 0.186, 0.5152, 0.6456], ["La", 0.359, 0.2662, 0.1379], ["O", 0.1406, 0.1863, 0.9382], ["O", 0.428, 0.5653, 0.8994], ["La", 0.0775, 0.0283, 0.3714], ["O", 0.7205, 0.0269, 0.4127], ["O", 0.9075, 0.8959, 0.0017], ["O", 0.5697, 0.3798, 0.9014], ["O", 0.4103, 0.9356, 0.7856], ["La", 0.9197, 0.3647, 0.8078], ["La", 0.9234, 0.5077, 0.1037], ["La", 0.7461, 0.8242, 0.107], ["O", 0.0013, 0.7817, 0.812], ["O", 0.8273, 0.6629, 0.1939], ["La", 0.0544, 0.8112, 0.1235], ["O", 0.194, 0.6013, 0.8415], ["O", 0.1239, 0.3538, 0.7662], ["Al", 0.4657, 0.7623, 0.1122], ["O", 0.4173, 0.7813, 0.2567], ["O", 0.7093, 0.5746, 0.6909], ["O", 0.9807, 0.5635, 0.75], ["O", 0.531, 0.9033, 0.0962], ["O", 0.6825, 0.735, 0.4018], ["La", 0.0349, 0.223, 0.1304], ["La", 0.4198, 0.0148, 0.5887], ["La", 0.6418, 0.5494, 0.2599], ["O", 0.8052, 0.465, 0.9348], ["O", 0.0878, 0.2176, 0.447], ["O", 0.2913, 0.5686, 0.3915], ["O", 0.319, 0.1635, 0.7105], ["Al", 0.8091, 0.0261, 0.288], ["La", 0.6976, 0.2871, 0.0219], ["La", 0.2908, 0.7745, 0.4343], ["La", 0.2513, 0.562, 0.051], ["O", 0.4723, 0.8288, 0.5115], ["O", 0.0979, 0.4046, 0.0129], ["O", 0.8891, 0.8948, 0.2691], ["O", 0.4913, 0.2267, 0.5566], ["O", 0.5194, 0.4401, 0.3925], ["O", 0.4071, 0.0882, 0.0473], ["O", 0.1683, 0.9429, 0.0318], ["O", 0.1133, 0.6046, 0.2154], ["O", 0.9109, 0.1363, 0.2821], ["La", 0.309, 0.9628, 0.1755], ["Al", 0.3776, 0.2842, 0.6367], ["Al", 0.1395, 0.5745, 0.3596], ["La", 0.0705, 0.8458, 0.6313], ["O", 0.8924, 0.2275, 0.9773], ["O", 0.8274, 0.9475, 0.7791], ["O", 0.7363, 0.4142, 0.1683], ["O", 0.2545, 0.331, 0.5616], ["O", 0.3009, 0.333, 0.3289], ["O", 0.7731, 0.5058, 0.4122], ["Al", 0.5638, 0.0618, 0.0939], ["Al", 0.8597, 0.5764, 0.6549], ["O", 0.3186, 0.3568, 0.9441], ["Al", 0.8714, 0.8317, 0.8661], ["La", 0.6383, 0.5867, 0.8948], ["La", 0.8813, 0.7066, 0.3863], ["La", 0.968, 0.0629, 0.8887], ["O", 0.6403, 0.0868, 0.9656], ["O", 0.7474, 0.7627, 0.9104], ["O", 0.3965, 0.4753, 0.1791], ["O", 0.8657, 0.4286, 0.6141]]}, "structure_after_r2scan": {"lattice_angstrom": [[10.977, -0.004, -0.179], [-0.004, 12.2, 0.114], [-0.179, 0.114, 11.62]], "sites_fractional": [["Al", 0.0359, 0.6132, 0.8664], ["Al", 0.3955, 0.4527, 0.3684], ["Al", 0.1964, 0.2731, 0.3935], ["La", 0.5644, 0.2108, 0.3866], ["La", 0.6127, 0.9192, 0.8256], ["O", 0.7317, 0.269, 0.5013], ["O", 0.2028, 0.9444, 0.5264], ["La", 0.5874, 0.8961, 0.3657], ["O", 0.8681, 0.3377, 0.201], ["O", 0.1505, 0.8721, 0.2973], ["O", 0.5483, 0.737, 0.7696], ["O", 0.0812, 0.6334, 0.0161], ["O", 0.5804, 0.7005, 0.1052], ["Al", 0.4526, 0.4163, 0.8497], ["O", 0.2018, 0.1687, 0.2757], ["O", 0.1167, 0.3861, 0.3179], ["O", 0.6201, 0.9446, 0.6163], ["O", 0.5647, 0.2881, 0.1968], ["La", 0.776, 0.0821, 0.5979], ["O", 0.9571, 0.0052, 0.5566], ["La", 0.3449, 0.7258, 0.8056], ["O", 0.0425, 0.5503, 0.4707], ["Al", 0.1849, 0.3215, 0.9193], ["O", 0.1025, 0.0123, 0.7862], ["La", 0.0977, 0.1702, 0.6503], ["O", 0.2195, 0.7116, 0.6253], ["La", 0.2861, 0.0462, 0.9033], ["La", 0.8982, 0.3699, 0.4106], ["O", 0.4031, 0.3979, 0.704], ["O", 0.861, 0.7122, 0.5747], ["O", 0.4497, 0.0425, 0.3888], ["O", 0.325, 0.7416, 0.0207], ["O", 0.902, 0.188, 0.7304], ["La", 0.6374, 0.7344, 0.5931], ["O", 0.6591, 0.014, 0.1819], ["La", 0.6283, 0.3961, 0.6125], ["La", 0.1816, 0.5114, 0.6421], ["La", 0.3661, 0.2894, 0.1488], ["O", 0.1499, 0.1868, 0.9666], ["O", 0.4447, 0.5526, 0.8972], ["La", 0.0446, 0.0194, 0.3808], ["O", 0.7222, 0.0683, 0.3977], ["O", 0.9246, 0.9019, 0.0075], ["O", 0.6126, 0.3867, 0.8557], ["O", 0.3902, 0.9242, 0.7795], ["La", 0.9058, 0.3757, 0.8016], ["La", 0.9341, 0.5243, 0.1201], ["La", 0.7509, 0.8303, 0.1118], ["O", 0.0046, 0.7565, 0.8312], ["O", 0.8906, 0.7066, 0.1657], ["La", 0.095, 0.7981, 0.1093], ["O", 0.1969, 0.5802, 0.8376], ["O", 0.1152, 0.3429, 0.7811], ["Al", 0.4549, 0.7912, 0.0952], ["O", 0.4265, 0.8376, 0.2361], ["O", 0.7129, 0.574, 0.6951], ["O", 0.9942, 0.5575, 0.7238], ["O", 0.5191, 0.9054, 0.0193], ["O", 0.6753, 0.7159, 0.3789], ["La", 0.0333, 0.2443, 0.1468], ["La", 0.3978, 0.0025, 0.5899], ["La", 0.6232, 0.5586, 0.2498], ["O", 0.8975, 0.5335, 0.9173], ["O", 0.0534, 0.2069, 0.4472], ["O", 0.288, 0.5377, 0.4338], ["O", 0.3083, 0.1552, 0.7147], ["Al", 0.7908, 0.0336, 0.2698], ["La", 0.7061, 0.306, 0.0516], ["La", 0.2702, 0.7566, 0.4322], ["La", 0.2754, 0.5546, 0.0456], ["O", 0.4517, 0.8112, 0.5008], ["O", 0.1374, 0.3956, 0.0419], ["O", 0.8389, 0.8969, 0.3027], ["O", 0.498, 0.2216, 0.5809], ["O", 0.5423, 0.4592, 0.434], ["O", 0.4263, 0.1096, 0.0841], ["O", 0.2042, 0.9584, 0.0592], ["O", 0.1323, 0.6233, 0.2492], ["O", 0.9197, 0.0967, 0.219], ["La", 0.3071, 0.0023, 0.2249], ["Al", 0.3637, 0.271, 0.6388], ["Al", 0.1435, 0.5242, 0.3583], ["La", 0.0549, 0.8654, 0.6637], ["O", 0.8911, 0.2596, 0.9697], ["O", 0.8421, 0.9407, 0.7798], ["O", 0.7102, 0.4938, 0.0801], ["O", 0.2355, 0.3044, 0.5471], ["O", 0.3553, 0.3126, 0.3562], ["O", 0.8262, 0.5311, 0.3181], ["Al", 0.5646, 0.0407, 0.0592], ["Al", 0.8644, 0.5786, 0.6367], ["O", 0.3473, 0.3457, 0.9395], ["Al", 0.8848, 0.8342, 0.8785], ["La", 0.6599, 0.5948, 0.904], ["La", 0.8962, 0.7002, 0.3727], ["La", 0.938, 0.0808, 0.9057], ["O", 0.657, 0.081, 0.9465], ["O", 0.7473, 0.7747, 0.915], ["O", 0.403, 0.4892, 0.2185], ["O", 0.8487, 0.4397, 0.593]]}, "run_times": ["r²SCAN and HSE06 on the channel's crystal in our DFT code (4 atoms): 11 s on 16 vCPUs (Intel Xeon).", "melt, quench and vibrations of the glass with PET-MAD, 6 runs (100 atoms): 1,392 to 1,941 s each on 4 vCPUs (AMD EPYC).", "r²SCAN relaxation of the glass in our DFT code, 6 runs (100 atoms): 110 to 1,092 s each on 16 vCPUs (AMD EPYC, Intel Xeon).", "levels of the glass in our DFT code, once with HSE06 and twice with dielectric-dependent PBE0, 6 runs (100 atoms): 223 to 820 s each on 16 vCPUs (AMD EPYC, Intel Xeon).", "melt and quench of the insulator on the channel with PET-MAD, 10 runs (277 atoms): 650 to 2,382 s each on 16 vCPUs (AMD EPYC, Intel Xeon).", "r²SCAN relaxation of the stack in our DFT code, 10 runs (367 atoms): 335 to 1,178 s each on 16 vCPUs (AMD EPYC, Intel Xeon)."]}